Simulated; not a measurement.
{"formula": "ScRhP", "space_group": "Pnma", "property": "plasma frequency and Fermi velocity", "method": {"name": "r²SCAN", "program": "The DFT code and BoltzTraP2 26.3.1", "known_error": "In our tests on 28 metals, its plasma frequencies missed the measured ones by 13% in the median and were mostly too high, most of all in the magnets Fe and FeSn, at 1.7 and 2.6 times the measured."}, "notes": ["BoltzTraP2 interpolated the bands from 200 irreducible k-points. The sums over the Fermi surface are at 300 K, without spin–orbit coupling. The plasma frequency is Drude's, unscreened. All electrons are taken to have one mean free path λ, which isn't calculated. Correlations that make electrons heavier are left out."], "structure": {"cell": {"a": 6.426, "b": 3.855, "c": 7.308}, "sites": [["Sc", "4c", 0.0272, 0.25, 0.1809], ["Rh", "4c", 0.1526, 0.25, 0.5609], ["P", "4c", 0.269, 0.25, 0.8785]], "relaxed_in": "r²SCAN", "starting_structure": "a calculated one, made by putting other elements into a structure from the Materials Project or the Crystallography Open Database and relaxing it with the learned potential PET-OMat"}, "values": {"plasma_frequency_eV": 2.88, "rms_fermi_velocity_1e5_m_per_s": 2.73, "resistivity_times_mean_free_path_1e-16_ohm_m2": 18.0, "lowest_plasma_frequency_eV": 2.03, "highest_plasma_frequency_eV": 3.3, "resistivity_times_mean_free_path_along_best_axis_1e-16_ohm_m2": 14.0, "resistivity_times_mean_free_path_along_worst_axis_1e-16_ohm_m2": 34.7}, "ground_state": {"method": "r²SCAN", "program": "dft", "energy_above_hull_meV_per_atom": 0, "magnetic_order": "none"}, "notes_on_the_results": {"notes": ["The plasma frequency is 3.30 eV along b, 3.16 along a and 2.03 along c, with a root mean square of 2.88. On their own k-mesh, these sums have 0.64 states per eV and atom at the Fermi level.", "The resistivity times λ is 14.0 × 10⁻¹⁶ Ω m² along b, 15.1 along a and 34.7 along c, with a harmonic mean of 18.0."]}, "run_times": {"this_property": ["r²SCAN single point with band energies, 3 runs (12 atoms, 240 k-points): from 8 s (bands at 84 k-points) to 13 s (bands at 320 k-points) on 16 vCPUs, summing to 32 s.", "BoltzTraP2, band interpolation and Boltzmann transport, 2 runs (12 atoms, 6 bands): 3 s (84 irreducible k-points) and 3 s (200 irreducible k-points) on 4 vCPUs (Intel Xeon).", "Together these used 8.9 vCPU-minutes."]}}